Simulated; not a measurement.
{"formula": "Ge5Si11", "space_group": "P1", "property": "electric field gradients and quadrupole couplings", "method": {"name": "r²SCAN", "program": "dft", "known_error": "In our tests on 74 crystals, 83 quadrupole couplings of various elements lay typically 10% from the measured ones, and within 25% four times in five, though small ones can be far off."}, "notes": ["The gradients are for atoms at rest. Vzz is the tensor's principal value of largest size. A coupling is the size of eQVzz/h, for the isotope's tabulated quadrupole moment Q (Stone, IAEA, INDC(NDS)-0833, 2021). A site's number counts its element's sites in the structure's order."], "caution": "Some of these results are doubtful; see the notes after them.", "values": {"sites": {"Ge1": {"Vzz_1e21_V_per_m2": 0.35, "asymmetry": 0.39, "Vzz_axis": "at 79° to its shortest bond (to Si)", "isotope": "73Ge", "quadrupole_coupling_size_MHz": 1.65, "highest_NQR_line_MHz": 0.272}, "Ge2": {"Vzz_1e21_V_per_m2": -0.23, "asymmetry": 0.57, "Vzz_axis": "at 16° to its shortest bond (to Si)", "isotope": "73Ge", "quadrupole_coupling_size_MHz": 1.11, "highest_NQR_line_MHz": 0.179}, "Ge3": {"Vzz_1e21_V_per_m2": 2.35, "asymmetry": 0.19, "Vzz_axis": "towards a neighbouring Ge", "isotope": "73Ge", "quadrupole_coupling_size_MHz": 11.2, "highest_NQR_line_MHz": 1.85}, "Ge4": {"Vzz_1e21_V_per_m2": 1.75, "asymmetry": 0.21, "Vzz_axis": "towards a neighbouring Ge", "isotope": "73Ge", "quadrupole_coupling_size_MHz": 8.28, "highest_NQR_line_MHz": 1.38}, "Ge5": {"Vzz_1e21_V_per_m2": -2.04, "asymmetry": 0.93, "Vzz_axis": "at 25° to its shortest bond (to Si)", "isotope": "73Ge", "quadrupole_coupling_size_MHz": 9.65, "highest_NQR_line_MHz": 1.49}, "Ge6": {"Vzz_1e21_V_per_m2": 2.34, "asymmetry": 0.43, "Vzz_axis": "towards a neighbouring Ge", "isotope": "73Ge", "quadrupole_coupling_size_MHz": 11.1, "highest_NQR_line_MHz": 1.82}, "Ge7": {"Vzz_1e21_V_per_m2": -2.0, "asymmetry": 0.15, "Vzz_axis": "towards a neighbouring Si", "isotope": "73Ge", "quadrupole_coupling_size_MHz": 9.49, "highest_NQR_line_MHz": 1.58}, "Ge8": {"Vzz_1e21_V_per_m2": -2.34, "asymmetry": 1.0, "isotope": "73Ge", "quadrupole_coupling_size_MHz": 11.1, "highest_NQR_line_MHz": 1.69}, "Ge9": {"Vzz_1e21_V_per_m2": 2.69, "asymmetry": 0.21, "Vzz_axis": "towards a neighbouring Ge", "isotope": "73Ge", "quadrupole_coupling_size_MHz": 12.7, "highest_NQR_line_MHz": 2.12}, "Ge10": {"Vzz_1e21_V_per_m2": 1.88, "asymmetry": 0.28, "Vzz_axis": "towards a neighbouring Ge", "isotope": "73Ge", "quadrupole_coupling_size_MHz": 8.9, "highest_NQR_line_MHz": 1.47}, "Si1": {"Vzz_1e21_V_per_m2": 0.135, "asymmetry": 0.95}, "Si2": {"Vzz_1e21_V_per_m2": 0.85, "asymmetry": 0.32}, "Si3": {"Vzz_1e21_V_per_m2": 0.72, "asymmetry": 0.18}, "Si4": {"Vzz_1e21_V_per_m2": 0.21, "asymmetry": 0.32}, "Si5": {"Vzz_1e21_V_per_m2": -0.79, "asymmetry": 0.99}, "Si6": {"Vzz_1e21_V_per_m2": 0.74, "asymmetry": 0.17}, "Si7": {"Vzz_1e21_V_per_m2": 1.0, "asymmetry": 0.02}, "Si8": {"Vzz_1e21_V_per_m2": -0.69, "asymmetry": 0.36}, "Si9": {"Vzz_1e21_V_per_m2": 0.24, "asymmetry": 0.36}, "Si10": {"Vzz_1e21_V_per_m2": 0.92, "asymmetry": 0.22}, "Si11": {"Vzz_1e21_V_per_m2": 0.064, "asymmetry": 0.84}, "Si12": {"Vzz_1e21_V_per_m2": 0.79, "asymmetry": 0.05}, "Si13": {"Vzz_1e21_V_per_m2": 0.73, "asymmetry": 0.21}, "Si14": {"Vzz_1e21_V_per_m2": -0.91, "asymmetry": 0.9}, "Si15": {"Vzz_1e21_V_per_m2": 0.9, "asymmetry": 0.03}, "Si16": {"Vzz_1e21_V_per_m2": 0.76, "asymmetry": 0.99}, "Si17": {"Vzz_1e21_V_per_m2": 0.86, "asymmetry": 0.26}, "Si18": {"Vzz_1e21_V_per_m2": -0.118, "asymmetry": 0.42}, "Si19": {"Vzz_1e21_V_per_m2": -0.87, "asymmetry": 0.21}, "Si20": {"Vzz_1e21_V_per_m2": -0.86, "asymmetry": 0.89}, "Si21": {"Vzz_1e21_V_per_m2": -0.81, "asymmetry": 0.31}, "Si22": {"Vzz_1e21_V_per_m2": -0.84, "asymmetry": 0.9}}}, "structure": {"cell": {"a": 6.746, "b": 10.302, "c": 10.305, "alpha": 81.78, "beta": 83.75, "gamma": 70.9}, "sites": [["Ge", "1a", 0, 0, 0], ["Ge", "1a", 0.0013, 0.2508, 0.2503], ["Ge", "1a", 0.0026, 0.8747, 0.3742], ["Ge", "1a", 0.3691, 0.6746, 0.7389], ["Ge", "1a", 0.3714, 0.4253, 0.4813], ["Ge", "1a", 0.3717, 0.0438, 0.6137], ["Ge", "1a", 0.4945, 0.4347, 0.6925], ["Ge", "1a", 0.5025, 0.1852, 0.4357], ["Ge", "1a", 0.8722, 0.7317, 0.5514], ["Ge", "1a", 0.8784, 0.3563, 0.674], ["Si", "1a", 0.0007, 0.6251, 0.1265], ["Si", "1a", 0.0001, 0.375, 0.8795], ["Si", "1a", 0.3711, 0.2931, 0.8657], ["Si", "1a", 0.3738, 0.547, 0.1104], ["Si", "1a", 0.3794, 0.17, 0.2313], ["Si", "1a", 0.3799, 0.7965, 0.3585], ["Si", "1a", 0.379, 0.9191, 0.9877], ["Si", "1a", 0.4966, 0.8105, 0.5621], ["Si", "1a", 0.4995, 0.3132, 0.0637], ["Si", "1a", 0.4984, 0.0608, 0.8183], ["Si", "1a", 0.5018, 0.9369, 0.1881], ["Si", "1a", 0.5021, 0.5654, 0.3095], ["Si", "1a", 0.5016, 0.6868, 0.9424], ["Si", "1a", 0.8707, 0.2367, 0.0467], ["Si", "1a", 0.8691, 0.9836, 0.7972], ["Si", "1a", 0.8729, 0.8577, 0.1716], ["Si", "1a", 0.8733, 0.4874, 0.2967], ["Si", "1a", 0.874, 0.608, 0.9262], ["Si", "1a", 0.8781, 0.1089, 0.424], ["Si", "1a", 0.992, 0.7503, 0.7565], ["Si", "1a", 0.9959, 0.499, 0.4985], ["Si", "1a", 0.9955, 0.1208, 0.627]], "relaxed_in": "r²SCAN", "starting_structure": "a calculated one from the Open Quantum Materials Database"}, "ground_state": {"method": "r²SCAN", "program": "dft", "energy_above_hull_meV_per_atom": 7, "magnetic_order": "none"}, "notes_on_the_results": {"notes": ["By Löwdin's projections, Ge3's p orbital along the axis of Vzz holds 0.91 electrons, and the two across it 0.94 each on average; Ge8's p orbital along the axis of Vzz holds 0.93 electrons, and the two across it 0.91 each on average; Ge9's p orbital along the axis of Vzz holds 0.92 electrons, and the two across it 0.94 each on average. These counts move charge from anions to cations, so they compare only between sites with like neighbours, and to about 0.03 electron. In our tests an imbalance of under 0.2 electron followed the gradient poorly.", "Where the asymmetry is near 1, Vzz's sign and axis say little.", "The remaining notes are on the crystal's structure and ground state.", "At its size, the gap in r²SCAN is typically 20 to 40% too narrow, by our tests, and can be under half the real one."]}, "run_times": {"this_property": ["r²SCAN single point with electric field gradients (32 atoms, 72 k-points): 27 s on 16 vCPUs (AMD EPYC).", "r²SCAN single point (32 atoms, 72 k-points): 46 s on 16 vCPUs (AMD EPYC).", "Together these used 19 vCPU-minutes."]}}